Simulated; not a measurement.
{"formula": "SrPtSb", "space_group": "P6_3/mmc", "property": "optical response and colour of a metal", "method": {"name": "r²SCAN+rVV10", "program": "dft", "known_error": "In our tests on 21 metals, its reflectance near 633 nm missed the measured one by 4 percentage points in the median, but by 19 to 28 in copper, TiN and AuAl₂, and in an earlier test by 38 in VN."}, "notes": ["The spectrum is that of independent particles, without local fields or spin–orbit coupling. The free electrons' damping isn't calculated, but taken as 0.1 eV. The transitions between bands are smeared by 0.1 eV, and their lifetimes, which would smooth peaks and dips, are left out.", "The lowest plasmon is taken as the first energy at which ε₁ rises through zero with an ε₂ under 2, or under 5 if that zero is sharp. The strongest peak of energy loss can lie far higher."], "values": {"unscreened_plasma_energy_of_free_electrons_eV": 4.63, "least_unscreened_plasma_energy_over_polarisations_eV": 1.79, "polarisation_of_plasmon_and_onset": "across c", "lowest_plasmon_eV": 3.29, "interband_onset_eV": null, "width_of_clear_window_above_plasmon_eV": 0.0, "reflectance_percent": {"450 nm": 37, "550 nm": 44, "633 nm": 55, "650 nm": 55}, "permittivity_at_633_nm": {"ε1": -4.9, "ε2": 7.2}, "dip_in_reflectance": {"wavelength_nm": 490, "reflectance_percent": 32}, "interband_ε2": {"0.5 eV": 11, "0.75 eV": 5.2, "1 eV": 6.6, "1.25 eV": 22, "1.5 eV": 15, "2 eV": 6.1, "3 eV": 5.6, "5 eV": 6.1}, "plasmonic_quality_−ε1/ε2_at_633_nm": 0.69, "colour_CIELAB": {"L*": 73, "a*": 11, "b*": 10, "C*": 15}, "sunlight_absorbed_by_an_opaque_piece_percent": 51, "daylight_through_a_10_nm_film_percent": 51, "width_of_hyperbolic_range_eV": 0.31, "absorption_of_a_small_sphere_in_water_um2_per_um3": {"400 to 700 nm": 25, "700 to 1350 nm": 6.5}, "mean_interband_ε2_from_800_to_2500_nm": 12}, "structure": {"cell": {"a": 4.506, "c": 18.171}, "sites": [["Sr", "2a", 0, 0, 0], ["Sr", "2b", 0, 0, 0.25], ["Pt", "4f", "1/3", "2/3", 0.1234], ["Sb", "4f", "1/3", "2/3", 0.6265]], "relaxed_in": "r²SCAN+rVV10", "starting_structure": "a calculated one from the Alexandria database"}, "ground_state": {"method": "r²SCAN+rVV10", "program": "dft", "energy_above_hull_meV_per_atom": 10, "magnetic_order": "none"}, "notes_on_the_results": {"notes": ["A reflectance is a flat surface's at normal incidence, and the colour is that of its mirror reflection in daylight. They and ε are means over polarisations. The film is free-standing, and the sunlight is AM1.5G. The sphere is far smaller than the wavelength, and a value for a range is a mean over photon energy. The dip is the lowest clear local minimum from 390 to 750 nm, and its place is only rough.", "The crystal is so anisotropic that the film is calculated from the whole tensor of ε, and not from its mean. The film's value is the daylight that passes through flat grains which are much wider than the wavelength, averaged over all their orientations, for unpolarised light that falls face on. A single crystal 10 nm thick would pass 45 to 58%, depending on its orientation. A film whose grains are far smaller than its thickness would pass 52%, by Bruggeman's effective medium. We haven't tested either model of the grains against a measured film, and grains of a size between them can give a value outside both.", "The free electrons' plasma energy is 4.63 eV (5.5 across c and 1.8 along c). The plasmon is given for light polarised across c, where the crystal conducts best. That polarisation's ε₁ first rises through zero at 0.99 eV, but with an ε₂ of 10 that is too damped to count as a plasmon. The lowest zero that is sharp, or has little loss, is the plasmon at 3.29 eV. By axis, the lowest plasmons are: 3.29 eV (a zero at 0.99 eV is too damped) across c and none under 8 eV (a zero at 0.32 eV is too damped) along c.", "Up to 8 eV, the mean ε₂ of the transitions between bands has local peaks of 11 at 0.6 eV, 23 at 1.3 eV, 7.9 at 2.8 eV and 7.7 at 4.3 eV. For light polarised across c, the ε₂ of the transitions between bands is already over 1 at 0.3 eV, the lowest energy that is looked at, so no onset is given. It is over 1 at the plasmon, so no clear window, in which it would stay under 1, opens there.", "At 633 nm, by axis, ε is −11 + 9.1i across c and 6.7 + 3.5i along c. Depending on the polarisation, it reflects 71% across c and 23% along c, a contrast of 48 points.", "Between 0.5 and 5 eV, a small sphere of it in water absorbs with its most prominent peak at 3.15 eV, where its cross-section for each volume is 58 μm² per μm³ and ε is −2.0 + 3.5i for the polarisation that absorbs most. The sphere's plasmon needs ε₁ near −3.5 and a small ε₂.", "From 1.89 eV to 2.20 eV the crystal is hyperbolic: ε₁ is negative for one polarisation and positive for another, and in both larger in size than ε₂. The loss matters least at 2.04 eV, where ε is −8.9 + 7.0i across c and 6.8 + 3.3i along c. Its lower end is set by the negative ε₁, and just beyond it ε is −12 + 12i across c. Its upper end is set by the negative ε₁, and just beyond it ε is −4.9 + 4.9i across c.", "The remaining notes are on the crystal's structure and ground state.", "The crystal lies 10 meV per atom above another structure of this formula, one from Alexandria in space group I4_1md."]}, "run_times": {"this_property": ["r²SCAN+rVV10 single point with independent-particle optics (12 atoms, 300 k-points, 216 bands, k·p interpolation between the k-points): 2.8 min on 4 vCPUs (Intel Xeon)."]}}